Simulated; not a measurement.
{"formula": "CoRhIr2", "space_group": "I-4m2", "property": "plasma frequency and Fermi velocity", "method": {"name": "r²SCAN", "program": "The DFT code and BoltzTraP2 26.3.1", "known_error": "In our tests on 28 metals, its plasma frequencies missed the measured ones by 13% in the median and were mostly too high, most of all in the magnets Fe and FeSn, at 1.7 and 2.6 times the measured."}, "notes": ["BoltzTraP2 interpolated the bands from 16472 irreducible k-points. The sums over the Fermi surface are at 300 K, without spin–orbit coupling, averaged over magnetic domains. The plasma frequency is Drude's, unscreened. All electrons are taken to have one mean free path λ, which isn't calculated. Correlations that make electrons heavier are left out.", "These are the figures of the magnetic order that is given, and can change much with that order.", "The remaining notes are on the crystal's structure and ground state.", "r²SCAN puts the magnetic metals Cr, Fe and Co too low in energy beside many of their compounds, so one that has been made can seem unstable, most of all where that element is among its competing phases.", "r²SCAN can give a metal moments that are too large, or that the real one lacks, and can choose the wrong order."], "caution": "The crystal's structure or ground state is in some doubt; see the notes after the results.", "values": {"plasma_frequency_eV": 3.16, "rms_fermi_velocity_1e5_m_per_s": 2.31, "resistivity_times_mean_free_path_1e-16_ohm_m2": 12.5, "lowest_plasma_frequency_eV": 2.99, "highest_plasma_frequency_eV": 3.24, "resistivity_times_mean_free_path_along_best_axis_1e-16_ohm_m2": 11.9, "resistivity_times_mean_free_path_along_worst_axis_1e-16_ohm_m2": 13.9}, "structure": {"cell": {"a": 3.782, "c": 7.491}, "sites": [["Co", "2a", 0, 0, 0], ["Rh", "2c", 0, 0.5, 0.25], ["Ir", "2b", 0, 0, 0.5], ["Ir", "2d", 0, 0.5, 0.75]], "relaxed_in": "r²SCAN", "starting_structure": "a calculated one from the Alexandria database"}, "ground_state": {"method": "r²SCAN", "program": "dft", "energy_above_hull_meV_per_atom": 22, "magnetic_order": "antiferromagnetic", "kind_of_order_is_decided_in_this_method": false}, "notes_on_the_results": {"notes": ["The plasma frequency is 3.24 eV in the ab plane and 2.99 along c, with a root mean square of 3.16. On their own k-mesh, these sums have 0.96 states per eV and atom at the Fermi level.", "The resistivity times λ is 11.9 × 10⁻¹⁶ Ω m² in the ab plane and 13.9 along c, with a harmonic mean of 12.5.", "The remaining notes are on the crystal's structure and ground state.", "The magnetic order is undecided, since the lowest states are too close to rank with confidence.", "In its magnetic order, a distortion shifts atoms by up to 0.02 Å, which is averaged out in the structure that is given."]}, "run_times": {"this_property": ["r²SCAN single point with band energies, 78 runs (16 atoms, 1,200 k-points, spin-polarised): from 3.0 min (bands at 111 k-points) to 7.8 min (bands at 358 k-points) on 16 vCPUs, summing to 5.6 h.", "BoltzTraP2, band interpolation and Boltzmann transport, 4 runs (16 atoms, 26 bands): from 6 s (111 irreducible k-points) to 28 s (2,100 irreducible k-points) on 4 vCPUs (AMD EPYC), summing to 49 s.", "BoltzTraP2, band interpolation and Boltzmann transport, 2 runs (16 atoms, 26 bands): 1.7 min (5,670 irreducible k-points) and 21 min (16,472 irreducible k-points) on 32 vCPUs (AMD EPYC).", "Together these used 102 vCPU-hours."]}}